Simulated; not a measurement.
{"formula": "SrVHO2", "space_group": "P4/mmm", "property": "electric field gradients and quadrupole couplings", "method": {"name": "r²SCAN", "program": "dft", "known_error": "In our tests on 74 crystals, none a known magnet or with a U, 83 quadrupole couplings lay typically 10% from the measured ones, but small ones can be far off, and in four salts with nearly degenerate d orbitals Fe's Mössbauer splittings were mostly 1.6 to 3 times too large."}, "notes": ["The gradients are for atoms at rest. Vzz is the tensor's principal value of largest size. A coupling is the size of eQVzz/h, for the isotope's tabulated quadrupole moment Q (Stone, IAEA, INDC(NDS)-0833, 2021).", "The gradients are those of the magnetic state, whose order, uneven filling of the orbitals or slight distortion can give a site a gradient or an asymmetry that the structure's symmetry forbids. Where it makes a site's atoms differ, the largest is given. An NQR line leaves out the hyperfine field of that order, which would split it.", "Our tests had no ²H. Where water or a CH₃, NH₃ or NH₄ group turns, a measured coupling is an average, and can be far smaller.", "The remaining notes are on the crystal's structure and ground state.", "r²SCAN can choose the wrong magnetic order, or give one to a crystal that really has none."], "caution": "The crystal's structure or ground state is in some doubt; see the notes after the results.", "values": {"sites": {"Sr": {"Vzz_1e21_V_per_m2": -3.29, "asymmetry": 0.0, "isotope": "87Sr", "quadrupole_coupling_size_MHz": 24.2, "highest_NQR_line_MHz": 4.04}, "V": {"Vzz_1e21_V_per_m2": -3.45, "asymmetry": 0.0, "Vzz_axis": "along c (towards a neighbouring H)", "isotope": "51V", "quadrupole_coupling_size_MHz": 4.34, "highest_NQR_line_MHz": 0.931}, "O": {"Vzz_1e21_V_per_m2": 2.7, "asymmetry": 0.15, "isotope": "17O", "quadrupole_coupling_size_MHz": 1.67, "highest_NQR_line_MHz": 0.5}, "H": {"Vzz_1e21_V_per_m2": 1.04, "asymmetry": 0.0, "isotope": "2H", "quadrupole_coupling_size_MHz": 0.072, "highest_NQR_line_MHz": 0.054}}}, "structure": {"cell": {"a": 3.929, "c": 3.661}, "sites": [["Sr", "1a", 0, 0, 0], ["V", "1d", 0.5, 0.5, 0.5], ["O", "2e", 0, 0.5, 0.5], ["H", "1c", 0.5, 0.5, 0]], "relaxed_in": "r²SCAN", "starting_structure": "a calculated one from the Open Quantum Materials Database"}, "ground_state": {"method": "r²SCAN", "program": "dft", "energy_above_hull_meV_per_atom": 0, "magnetic_order": "antiferromagnetic"}, "notes_on_the_results": {"notes": ["By Löwdin's projections, V's d orbitals hold 3.48 electrons, and dxy + dx²−y² − (dxz + dyz)/2 − dz² is −0.76, with z along the axis of Vzz. These counts move charge from anions to cations, so they compare only between sites with like neighbours, and to about 0.03 electron. A positive imbalance makes Vzz more positive, but uneven p orbitals, which aren't counted, often outweigh it.", "The remaining notes are on the crystal's structure and ground state.", "Without a U, the gap in r²SCAN of a compound with moments on an open d shell can be several times too narrow."]}, "run_times": {"this_property": ["r²SCAN single point with electric field gradients (10 atoms, 7×7×7 k-mesh, spin-polarised): 16 s on 4 vCPUs (AMD EPYC).", "r²SCAN single point (10 atoms, 7×7×7 k-mesh, spin-polarised): 16 s on 4 vCPUs (AMD EPYC).", "Together these used 2.1 vCPU-minutes."]}}